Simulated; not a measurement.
{"material": "Fe(110) on Al-ended LiAlO₂(101) (γ-LiAlO₂ structure)", "family": "metal films on oxides and halides", "design": {"metal": "Fe(110)", "substrate": "LiAlO2(101):Al"}, "interface": "Fe(110) on Al-ended LiAlO₂(101) (γ-LiAlO₂ structure)", "metal_structure": "bcc", "model": "A clean film on a clean face, at 0 K. It is strained to a common cell with at least six of its atoms to a layer, and never to a smaller one or a multiple of that, even where the two lattices match, so it usually meets the face at many different sites. The work of adhesion is the work to part them, or twice the metal's surface energy if that is less. The contact angle follows from it by the Young–Dupré equation.", "method": "r²SCAN+rVV10 with PAW at 450 eV, in the DFT code. The learned potential PET-MAD searched for the face's reconstruction and the film's placing, and DFT relaxed the lowest that it found, with the ceramic's lower half held and the film's outer layers rigid. There is no dipole correction. Each material's crystal and surface energy, and an insulator's band edges, were calculated once beforehand, and aren't among this design's timed runs.", "check_against_measurements": {"summary": "The work of adhesion was compared with published wetting, mostly read at second hand (Harding 1970, Ogino 1973, Li 1992, Gladkikh 2015, and others). Nearly all is of liquid drops, whose works were divided by 0.78, the median ratio of the liquids' measured tensions to the calculated surface energies. On 46 pairs, changes were 0.73 J/m² off, against 0.84 for predicting none, but changes of substrate alone were no better than predicting none, and Fe, Co and Ni on silica came out about 1 J/m² too low. So the least change is supported only for a change of metal. A single contact angle, fitted to all pairs, does better, at 0.60. Pairs that reacted in the laboratory were left out, though some are allowed here, such as Ti on MgO. The angle was not scored, and the height and the barrier are unchecked. Three pairs that were found later, on Y₂O₃ and BaTiO₃, were missed by 0.4 to 0.6 J/m², and leave those figures nearly as they are. Only 16 of the listed crystals were compared, so the rest are unchecked, as are films of Sb, Bi and compounds.", "properties": {"work of adhesion": {"bar": "missed, with an error in a change of 0.73 J/m² where at most 0.45 was allowed, and 73% of signs right where 80% were needed", "least_change_taken_as_resolved": "0.8 J/m²"}}, "failed": {"a work of adhesion's change between two substrates": "an error in a change of 0.68 J/m², against a bar of 0.45 and 0.60 for predicting no change"}}, "warnings": ["This face's ending names its highest atoms, or an ionic crystal's highest cation, which needn't make up its whole outer plane.", "PET-MAD has no spin and distorts iron films, so this placing is little better than random. A defect left in the film can lower the work by about 0.25 J/m².", "The pair was screened for reactions by a potential with no spin, which can miss this metal's."], "work_of_adhesion_J_per_m2": 1.85, "work_to_part_J_per_m2": 1.85, "work_to_part_before_sides_relax_J_per_m2": 2.93, "work_to_part_by_PET_MAD_J_per_m2": 1.88, "given_back_as_sides_relax_J_per_m2": {"film": 0.16, "ceramic": 0.93}, "contact_angle_degrees": 110, "metal_surface_energy_J_per_m2": 2.84, "ceramic_surface_energy_mean_of_both_faces_J_per_m2": 1.73, "first_layer_above_highest_ceramic_atom_angstrom": 1.67, "first_layer_to_nearest_ceramic_atom": {"Fe–O": {"least_angstrom": 1.94, "mean_angstrom": 2.57, "film_atoms": 14, "film_atoms_near_the_least": 6, "near_means_within_angstrom": 0.35}, "Fe–Al": {"least_angstrom": 2.44, "mean_angstrom": 2.75, "film_atoms": 14, "film_atoms_near_the_least": 9, "near_means_within_angstrom": 0.35}, "Fe–Li": {"least_angstrom": 3.79, "mean_angstrom": 4.45, "film_atoms": 14, "film_atoms_near_the_least": 3, "near_means_within_angstrom": 0.35}}, "in_the_top_angstrom_of_a_cell_of_the_bare_face": "3 O and 1 Al", "area_angstrom2": 83.1, "film_principal_strains": [0.0238, 0.0063], "angle_as_laid_between_film_shortest_in_plane_bond_and_face_shortest_repeat_degrees": 27.6, "k_mesh": [3, 3, 1], "electron_barrier_with_HSE06_edges_eV": 2.93, "ceramic_HSE06_gap_on_its_mesh_eV": 6.59, "barrier_range_over_the_middle_atoms_eV": 0.57, "barrier_definition": "The bulk's HSE06 conduction edge, lined up on the electrostatic potential at the slab's middle atoms, less the slab's r²SCAN+rVV10 Fermi level. The range is the span of those atoms' line-ups. That span is between single sites of a thin, relaxed slab, and isn't the mean's error. In 173 test designs the innermost atoms alone moved the mean by at most about 0.25 eV.", "bulk_HSE06_and_r2SCAN_edges_seconds_on_16_CPUs": 29, "crystals": ["LiAlO₂ is indexed in P41212, with a = 5.143 Å, c = 6.233 Å, as DFT relaxed it. It started from the Crystallography Open Database's entry 4002659, which PET-MAD relaxed first."], "structure_relaxed_by_PET_MAD": {"cell_angstrom": [[8.081, -5.143, 0.0], [8.081, 5.143, 0.0], [0.0, 0.0, 29.743]], "elements": ["O", "O", "Al", "Al", "O", "O", "O", "O", "Al", "Al", "Al", "Al", "O", "O", "O", "O", "Al", "Al", "O", "O", "Li", "Li", "O", "O", "Li", "Li", "Li", "Li", "O", "O", "Li", "Li", "O", "O", "Al", "Al", "O", "O", "O", "O", "Al", "Al", "Al", "Al", "O", "O", "O", "O", "Al", "Al", "O", "O", "Li", "Li", "O", "O", "Li", "Li", "Li", "Li", "O", "O", "Li", "Li", "O", "O", "Al", "Al", "O", "O", "O", "O", "Al", "Al", "Al", "Al", "O", "O", "O", "O", "Al", "Al", "O", "O", "Li", "Li", "O", "O", "Li", "Li", "Li", "Li", "O", "O", "Li", "Li", "Fe", "Fe", "Fe", "Fe", "Fe", "Fe", "Fe", "Fe", "Fe", "Fe", "Fe", "Fe", "Fe", "Fe", "Fe", "Fe", "Fe", "Fe", "Fe", "Fe", "Fe", "Fe", "Fe", "Fe", "Fe", "Fe", "Fe", "Fe", "Fe", "Fe", "Fe", "Fe", "Fe", "Fe", "Fe", "Fe", "Fe", "Fe", "Fe", "Fe", "Fe", "Fe", "Fe", "Fe", "Fe", "Fe", "Fe", "Fe", "Fe", "Fe", "Fe", "Fe", "Fe", "Fe", "Fe", "Fe"], "positions_angstrom": [[10.989, -1.084, 17.037], [3.014, -1.459, 16.955], [9.207, -0.756, 16.954], [1.394, -0.826, 16.82], [9.676, -4.215, 16.658], [9.488, 1.055, 16.892], [13.731, -0.806, 16.564], [5.744, -0.911, 16.419], [6.078, 0.84, 16.644], [14.012, 0.954, 16.439], [12.332, -1.725, 16.052], [4.298, -1.738, 15.832], [4.528, 1.675, 16.289], [12.666, 1.716, 15.648], [8.738, -1.611, 15.507], [8.765, 3.519, 15.44], [8.787, -3.38, 15.394], [8.791, 1.766, 15.406], [7.171, 1.098, 15.264], [7.2, -4.082, 15.198], [7.108, 4.235, 14.959], [7.097, -0.91, 14.904], [11.847, -1.248, 14.433], [3.694, -1.031, 14.359], [3.479, 0.941, 14.577], [11.579, 0.864, 14.421], [10.013, -1.621, 13.909], [10.01, 3.534, 13.873], [9.788, -3.614, 13.952], [9.789, 1.447, 13.987], [6.384, 1.625, 13.476], [6.292, -3.522, 13.518], [6.366, 3.656, 13.276], [6.332, -1.47, 13.258], [12.809, -0.938, 12.984], [4.718, -0.855, 12.947], [4.732, 0.897, 12.798], [12.752, 0.815, 12.787], [9.043, -0.863, 12.428], [9.054, 4.292, 12.416], [9.241, -4.235, 12.4], [9.247, 0.889, 12.4], [7.565, 3.474, 11.989], [7.552, -1.682, 11.99], [7.762, 1.717, 11.979], [7.742, -3.433, 11.969], [12.082, -1.718, 11.598], [4.008, -1.711, 11.595], [4.003, 1.671, 11.402], [12.084, 1.671, 11.402], [2.381, 1.067, 11.124], [10.462, 1.067, 11.124], [10.429, -0.959, 10.96], [2.348, -0.959, 10.96], [6.989, 4.062, 10.438], [6.989, -1.081, 10.438], [6.842, 0.983, 10.406], [6.842, -4.16, 10.406], [13.261, -1.602, 9.969], [5.18, -1.602, 9.969], [5.033, 1.492, 9.987], [13.114, 1.492, 9.987], [9.677, -3.51, 9.478], [9.677, 1.633, 9.478], [9.645, -1.52, 9.306], [9.645, 3.623, 9.306], [8.032, 4.252, 9.026], [8.032, -0.891, 9.026], [8.052, 0.87, 8.824], [8.052, -4.273, 8.824], [12.321, -0.852, 8.418], [4.24, -0.852, 8.418], [4.511, 0.915, 8.41], [12.592, 0.915, 8.41], [10.822, -1.69, 7.976], [2.741, -1.69, 7.976], [3.009, 1.705, 7.983], [11.09, 1.705, 7.983], [7.33, 3.477, 7.586], [7.33, -1.665, 7.586], [7.399, 1.695, 7.369], [7.399, -3.447, 7.369], [5.776, 1.044, 7.212], [13.856, 1.044, 7.212], [13.758, -0.898, 7.146], [5.678, -0.898, 7.146], [10.137, -1.148, 6.477], [2.056, -1.148, 6.477], [2.047, 0.66, 6.793], [10.128, 0.66, 6.793], [9.584, -2.562, 5.5], [9.584, 2.581, 5.5], [8.494, -3.87, 6.081], [8.494, 1.273, 6.081], [8.352, 4.554, 6.254], [8.352, -0.589, 6.254], [8.636, -1.972, 18.948], [11.282, -1.866, 18.744], [13.555, -0.42, 18.635], [15.045, 1.574, 18.636], [12.432, -3.941, 18.49], [14.629, -2.721, 18.845], [15.972, -0.64, 18.711], [17.877, 1.112, 18.622], [15.712, -4.914, 18.942], [17.18, -2.916, 18.628], [19.241, -1.281, 18.817], [11.016, 0.486, 18.401], [20.742, -3.237, 18.727], [21.947, -1.219, 18.422], [6.992, -1.892, 20.397], [10.168, -2.548, 20.482], [11.866, -0.391, 20.437], [13.782, 1.155, 20.458], [11.332, -4.689, 20.403], [12.803, -2.669, 20.365], [14.753, -1.057, 20.514], [16.398, 0.948, 20.43], [13.896, -4.806, 20.261], [15.982, -3.236, 20.513], [17.471, -1.275, 20.362], [17.444, -5.328, 20.333], [18.883, -3.257, 20.305], [20.74, -1.704, 20.439], [8.787, -1.616, 22.224], [11.673, -1.984, 22.224], [13.405, -0.147, 22.224], [15.136, 1.69, 22.224], [12.828, -4.188, 22.224], [14.559, -2.351, 22.224], [16.291, -0.514, 22.224], [18.022, 1.322, 22.224], [15.714, -4.555, 22.224], [17.445, -2.718, 22.224], [19.177, -0.882, 22.224], [10.519, 0.22, 22.224], [20.331, -3.086, 22.224], [22.063, -1.249, 22.224], [7.344, -1.432, 24.243], [10.23, -1.8, 24.243], [11.962, 0.037, 24.243], [13.693, 1.874, 24.243], [11.385, -4.004, 24.243], [13.116, -2.167, 24.243], [14.848, -0.33, 24.243], [16.579, 1.506, 24.243], [14.27, -4.371, 24.243], [16.002, -2.534, 24.243], [17.734, -0.698, 24.243], [17.156, -4.738, 24.243], [18.888, -2.902, 24.243], [20.62, -1.065, 24.243]]}, "structure_relaxed_by_DFT": {"cell_angstrom": [[8.081, -5.143, 0.0], [8.081, 5.143, 0.0], [0.0, 0.0, 29.743]], "elements": ["O", "O", "Al", "Al", "O", "O", "O", "O", "Al", "Al", "Al", "Al", "O", "O", "O", "O", "Al", "Al", "O", "O", "Li", "Li", "O", "O", "Li", "Li", "Li", "Li", "O", "O", "Li", "Li", "O", "O", "Al", "Al", "O", "O", "O", "O", "Al", "Al", "Al", "Al", "O", "O", "O", "O", "Al", "Al", "O", "O", "Li", "Li", "O", "O", "Li", "Li", "Li", "Li", "O", "O", "Li", "Li", "O", "O", "Al", "Al", "O", "O", "O", "O", "Al", "Al", "Al", "Al", "O", "O", "O", "O", "Al", "Al", "O", "O", "Li", "Li", "O", "O", "Li", "Li", "Li", "Li", "O", "O", "Li", "Li", "Fe", "Fe", "Fe", "Fe", "Fe", "Fe", "Fe", "Fe", "Fe", "Fe", "Fe", "Fe", "Fe", "Fe", "Fe", "Fe", "Fe", "Fe", "Fe", "Fe", "Fe", "Fe", "Fe", "Fe", "Fe", "Fe", "Fe", "Fe", "Fe", "Fe", "Fe", "Fe", "Fe", "Fe", "Fe", "Fe", "Fe", "Fe", "Fe", "Fe", "Fe", "Fe", "Fe", "Fe", "Fe", "Fe", "Fe", "Fe", "Fe", "Fe", "Fe", "Fe", "Fe", "Fe", "Fe", "Fe"], "positions_angstrom": [[11.081, -1.253, 17.138], [2.967, -1.59, 17.099], [9.324, -0.907, 16.908], [1.358, -0.865, 16.83], [9.704, -4.271, 16.609], [9.342, 0.899, 16.888], [13.753, -0.804, 16.567], [5.678, -0.863, 16.51], [5.968, 0.914, 16.466], [14.086, 0.952, 16.465], [12.342, -1.669, 15.955], [4.256, -1.729, 15.908], [4.551, 1.758, 15.902], [12.679, 1.725, 15.793], [8.782, -1.677, 15.457], [8.76, 3.449, 15.464], [8.832, -3.437, 15.329], [8.77, 1.686, 15.392], [7.16, 1.033, 15.159], [7.224, -4.104, 15.185], [7.104, 4.197, 14.948], [7.109, -0.946, 14.918], [11.797, -1.084, 14.406], [3.688, -1.059, 14.406], [3.512, 0.958, 14.492], [11.622, 0.924, 14.434], [10.02, -1.614, 13.868], [9.995, 3.505, 13.884], [9.83, -3.625, 13.9], [9.809, 1.441, 13.985], [6.354, 1.616, 13.455], [6.332, -3.524, 13.489], [6.344, 3.657, 13.271], [6.329, -1.492, 13.27], [12.803, -0.896, 12.969], [4.708, -0.881, 12.973], [4.715, 0.869, 12.79], [12.786, 0.857, 12.787], [9.037, -0.863, 12.417], [9.047, 4.284, 12.42], [9.238, -4.246, 12.374], [9.247, 0.888, 12.401], [7.555, 3.469, 11.991], [7.545, -1.68, 11.99], [7.758, 1.714, 11.984], [7.738, -3.435, 11.971], [12.082, -1.713, 11.602], [3.996, -1.714, 11.61], [4.003, 1.671, 11.402], [12.084, 1.671, 11.402], [2.381, 1.067, 11.124], [10.462, 1.067, 11.124], [10.429, -0.959, 10.96], [2.348, -0.959, 10.96], [6.989, 4.062, 10.438], [6.989, -1.081, 10.438], [6.842, 0.983, 10.406], [6.842, -4.16, 10.406], [13.261, -1.602, 9.969], [5.18, -1.602, 9.969], [5.033, 1.492, 9.987], [13.114, 1.492, 9.987], [9.677, -3.51, 9.478], [9.677, 1.633, 9.478], [9.645, -1.52, 9.306], [9.645, 3.623, 9.306], [8.032, 4.252, 9.026], [8.032, -0.891, 9.026], [8.052, 0.87, 8.824], [8.052, -4.273, 8.824], [12.321, -0.852, 8.418], [4.24, -0.852, 8.418], [4.511, 0.915, 8.41], [12.592, 0.915, 8.41], [10.822, -1.69, 7.976], [2.741, -1.69, 7.976], [3.009, 1.705, 7.983], [11.09, 1.705, 7.983], [7.33, 3.477, 7.586], [7.33, -1.665, 7.586], [7.399, 1.695, 7.369], [7.399, -3.447, 7.369], [5.776, 1.044, 7.212], [13.856, 1.044, 7.212], [13.758, -0.898, 7.146], [5.678, -0.898, 7.146], [10.137, -1.148, 6.477], [2.056, -1.148, 6.477], [2.047, 0.66, 6.793], [10.128, 0.66, 6.793], [9.584, -2.562, 5.5], [9.584, 2.581, 5.5], [8.494, -3.87, 6.081], [8.494, 1.273, 6.081], [8.352, 4.554, 6.254], [8.352, -0.589, 6.254], [8.677, -1.765, 19.103], [11.635, -2.16, 18.82], [13.542, -0.336, 18.693], [15.116, 1.548, 18.871], [12.881, -4.288, 18.902], [14.61, -2.54, 18.746], [16.235, -0.678, 18.993], [17.83, 1.221, 18.574], [15.798, -4.658, 18.752], [17.453, -2.861, 18.747], [19.161, -0.94, 18.931], [10.614, 0.081, 18.846], [20.477, -3.226, 18.774], [22.22, -1.345, 18.537], [7.267, -1.559, 20.851], [10.257, -1.948, 20.834], [11.992, -0.108, 20.77], [13.676, 1.73, 20.794], [11.366, -4.14, 20.76], [13.13, -2.319, 20.782], [14.82, -0.47, 20.841], [16.575, 1.368, 20.83], [14.3, -4.495, 20.783], [16.011, -2.666, 20.786], [17.744, -0.829, 20.838], [17.167, -4.871, 20.796], [18.911, -3.034, 20.763], [20.666, -1.192, 20.757], [8.788, -1.742, 22.792], [11.674, -2.109, 22.792], [13.406, -0.273, 22.792], [15.137, 1.564, 22.792], [12.829, -4.313, 22.792], [14.56, -2.477, 22.792], [16.292, -0.64, 22.792], [18.023, 1.197, 22.792], [15.714, -4.681, 22.792], [17.446, -2.844, 22.792], [19.178, -1.007, 22.792], [10.52, 0.095, 22.792], [20.332, -3.211, 22.792], [22.064, -1.375, 22.792], [7.345, -1.558, 24.811], [10.231, -1.926, 24.811], [11.963, -0.089, 24.811], [13.694, 1.748, 24.811], [11.386, -4.13, 24.811], [13.117, -2.293, 24.811], [14.849, -0.456, 24.811], [16.58, 1.38, 24.811], [14.272, -4.497, 24.811], [16.003, -2.66, 24.811], [17.735, -0.824, 24.811], [17.158, -4.864, 24.811], [18.889, -3.028, 24.811], [20.621, -1.191, 24.811]]}, "run_times": ["search of a film's placings with PET-MAD (152 atoms): 181 s on 16 vCPUs (Intel Xeon).", "r²SCAN+rVV10 relaxation of a slab (152 atoms): 2,635 s on 60 vCPUs (AMD EPYC).", "r²SCAN+rVV10 relaxation of a slab, 5 runs (56 to 96 atoms): 75 to 522 s each on 16 vCPUs (AMD EPYC).", "r²SCAN+rVV10 levels of a slab (152 atoms): 120 s on 60 vCPUs (AMD EPYC)."]}